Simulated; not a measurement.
{"formula": "Cu6FeO8", "space_group": "Fm-3m", "property": "band gap", "method": {"name": "HSE06, without phonons or spin–orbit coupling", "program": "dft", "known_error": "In our tests on 44 magnetic insulators of 3d metals, HSE06 missed the measured gap, mostly an edge of absorption, by 0.7 eV on average, and was usually too wide."}, "notes": ["The least direct gap is taken within one spin.", "HSE06 can hold up moments and open a false gap in a compound that is really a metal, as many with one d electron or a mixed valence are.", "The remaining notes are on the crystal's structure and ground state.", "r²SCAN binds monovalent Cu in oxides too weakly against divalent Cu and the metal, by about 0.1 eV for each Cu atom in our test against measurement. So it makes Cu₂O unstable against CuO and Cu, though the real one is stable.", "r²SCAN+U can choose the wrong magnetic order, or give one to a crystal that really has none."], "caution": "The crystal's structure or ground state is in some doubt; see the notes after the results.", "structure": {"cell": {"a": 9.032}, "sites": [["Cu", "24d", 0, 0.25, 0.25], ["Fe", "4a", 0, 0, 0], ["O", "32f", 0.1392, 0.1392, 0.1392]], "relaxed_in": "r²SCAN+U (U = 2.5 eV on Fe)", "starting_structure": "a calculated one, made by putting other elements into a structure from the Materials Project or the Crystallography Open Database and relaxing it with the learned potential PET-OMat"}, "values": {"band_gap_eV": 0.75, "gap_type": "indirect", "valence_top_at": "L", "conduction_bottom_at": "X", "least_direct_gap_eV": 0.91, "least_direct_gap_at": "L", "sizes_of_the_largest_moments_within_atomic_spheres_μB": {"Fe": 4.14, "Cu": 0.69, "O": 0.15}}, "ground_state": {"method": "r²SCAN+U", "program": "dft", "energy_above_hull_meV_per_atom": 47, "band_gap_eV": 0.0, "magnetic_order": "ferrimagnetic"}, "notes_on_the_results": {"notes": ["Both edges belong to the minority spin.", "The structure was relaxed as a metal's, since r²SCAN+U leaves it no gap.", "The remaining notes are on the crystal's structure and ground state.", "In its magnetic order, a distortion strains the crystal by up to 0.6% and shifts atoms by up to 0.04 Å, which is averaged out in the structure that is given.", "The crystal comes out as a metal with its U, which suits insulators: a U favours moments, and an order of charges or orbitals that would open a gap can be missed."]}, "run_times": {"this_property": ["HSE06 single point with band energies, 3 runs (15 atoms, 75 k-points, spin-polarised): from 84 s to 91 s (both of those: bands at 7 k-points) on 16 vCPUs (AMD EPYC), summing to 4.3 min.", "PBEsol+U single point, 2 runs (15 atoms, 16 k-points, spin-polarised): 8 to 9 s each on 4 vCPUs (AMD EPYC).", "PBEsol+U search for the lowest filling of the orbitals (15 atoms, 16 k-points, spin-polarised, light settings): 1.9 min on 4 vCPUs (AMD EPYC).", "Together these used 78 vCPU-minutes."]}}